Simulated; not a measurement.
{"formula": "MnAs", "space_group": "P6_3/mmc", "property": "electric field gradients and quadrupole couplings", "method": {"name": "r²SCAN", "program": "dft", "known_error": "In our tests on 74 crystals, none a known magnet or with a U, 83 quadrupole couplings lay typically 10% from the measured ones, but small ones can be far off, and in four salts with nearly degenerate d orbitals Fe's Mössbauer splittings were mostly 1.6 to 3 times too large."}, "notes": ["The gradients are for atoms at rest. Vzz is the tensor's principal value of largest size. A coupling is the size of eQVzz/h, for the isotope's tabulated quadrupole moment Q (Stone, IAEA, INDC(NDS)-0833, 2021).", "The gradients are those of the magnetic state, whose order, uneven filling of the orbitals or slight distortion can give a site a gradient or an asymmetry that the structure's symmetry forbids. Where it makes a site's atoms differ, the largest is given. An NQR line leaves out the hyperfine field of that order, which would split it.", "The remaining notes are on the crystal's structure and ground state.", "r²SCAN can give a metal moments that are too large, or that the real one lacks, and can choose the wrong order.", "r²SCAN's large moments on Mn made several metals' volumes over 5% too large in our tests."], "caution": "Some of these results are doubtful; see the notes after them.", "values": {"sites": {"Mn": {"Vzz_1e21_V_per_m2": -2.67, "asymmetry": 0.0, "isotope": "55Mn", "quadrupole_coupling_size_MHz": 21.3, "highest_NQR_line_MHz": 6.39}, "As": {"Vzz_1e21_V_per_m2": 1.66, "asymmetry": 0.0, "Vzz_axis": "along c", "isotope": "75As", "quadrupole_coupling_size_MHz": 12.5, "highest_NQR_line_MHz": 6.26}}}, "structure": {"cell": {"a": 3.748, "c": 5.707}, "sites": [["Mn", "2a", 0, 0, 0], ["As", "2c", "1/3", "2/3", 0.25]], "relaxed_in": "r²SCAN", "starting_structure": "a measured one from the Crystallography Open Database"}, "ground_state": {"method": "r²SCAN", "program": "dft", "energy_above_hull_meV_per_atom": 0, "magnetic_order": "ferromagnetic"}, "notes_on_the_results": {"notes": ["By Löwdin's projections, As's p orbital along the axis of Vzz holds 1.33 electrons, and the two across it 1.34 each on average. These counts move charge from anions to cations, so they compare only between sites with like neighbours, and to about 0.03 electron. In our tests an imbalance of under 0.2 electron followed the gradient poorly.", "At Mn, a coarser mesh of k-points may change the gradient by up to a quarter, or by 0.04 × 10²¹ V/m² where it is small."]}, "run_times": {"this_property": ["r²SCAN single point with electric field gradients, 2 runs (4 atoms, spin-polarised): 25 s (7,260 k-points) and 53 s (18,000 k-points) on 16 vCPUs (AMD EPYC).", "r²SCAN single point (4 atoms, 3,600 k-points, spin-polarised): 53 s on 4 vCPUs (AMD EPYC).", "Together these used 24 vCPU-minutes."]}}